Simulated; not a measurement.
{"formula": "RbTlCa2F6", "space_group": "Fm-3m", "property": "relaxed structure and formation energy", "method": {"name": "r²SCAN", "program": "our DFT code", "known_error": "On oxides and halides in our tests, it missed measured formation enthalpies by 0.07 eV per atom and volumes by 1% on average. Its competing phases and elements may have used any of our builds. Put on one zero, their energies agreed within 0.13 meV per atom in nine of ten, but about one magnetic run in fifty ended in another state."}, "notes": ["A learned potential took the relaxation's first steps, and DFT finished it. No distortion of lower symmetry was looked for, except any that an order of spins or orbitals brings, so the crystal may be unstable against one.", "The values with spin–orbit coupling rest on a further run, with no atom moved. All the others leave it out. In our tests on six compounds, our DFT code and VASP differed by 0.01 eV per atom on average in the coupling's effect on the formation energy.", "The hull is built from a list of measured and predicted phases of these elements, in the same method. Most of those were relaxed by a learned potential and then loosely by DFT, which in a few left the potential's cell as it was.", "Without spin–orbit coupling, which lowers free atoms of Tl, Pb, Bi and Po, the cohesive energy is too high.", "The formation energy is relative to bcc Rb, hcp Tl, fcc Ca and F₂ molecules.", "Our list of phases has no other structure of this formula, so none was compared.", "Without spin–orbit coupling, the gap in r²SCAN of a halide of Tl or Pb is typically about 10% too narrow.", "With spin–orbit coupling a gap in r²SCAN is usually too narrow, so it needn't be nearer the real one than the gap without."], "structure": {"cell": {"a": 8.892}, "sites": [["Rb", "4a", 0, 0, 0], ["Tl", "4b", 0.5, 0.5, 0.5], ["Ca", "8c", 0.25, 0.25, 0.25], ["F", "24d", 0, 0.25, 0.25]], "relaxed_in": "r²SCAN", "before_relaxation": {"source": "a calculated one, made by putting other elements into a structure from the Materials Project or the Crystallography Open Database and relaxing it with the learned potential PET-OMat", "space_group": "Fm-3m", "cell": {"a": 9.025}, "sites": [["Rb", "4a", 0, 0, 0], ["Tl", "4b", 0.5, 0.5, 0.5], ["Ca", "8c", 0.25, 0.25, 0.25], ["F", "24d", 0, 0.25, 0.25]]}}, "values": {"formation_energy_eV_per_atom": -3.489, "energy_above_hull_meV_per_atom": 21, "cohesive_energy_eV_per_atom": 4.72, "band_gap_eV": 5.88, "gap_is_direct": false, "least_direct_gap_eV": 5.97, "density_g_per_cm3": 4.57, "volume_Å3_per_atom": 17.58, "magnetic_order": "none", "formation_energy_with_spin_orbit_eV_per_atom": -3.469, "band_gap_with_spin_orbit_eV": 5.39, "least_direct_gap_with_spin_orbit_eV": 5.39, "dimensions_of_bonding": 3, "is_polar": false, "nearest_neighbours_Å": {"Ca–F": 2.22, "Rb–F": 3.14, "Tl–F": 3.14}, "neighbours": {"Rb": "12 F at 3.14 Å [RbF₁₂ cuboctahedron]", "Tl": "12 F at 3.14 Å [TlF₁₂ cuboctahedron]", "Ca": "6 F at 2.22 Å [CaF₆ octahedron]", "F": "2 Ca at 2.22 Å (180° apart), 2 Rb at 3.14 Å and 2 Tl at 3.14 Å"}, "shortest_distances_of_other_pairs_Å": {"Rb–Ca": 3.85, "Tl–Ca": 3.85}, "lowest_mixture_of_other_formulas": [{"formula": "RbCaF3", "space_group": "Pm-3m", "share_of_atoms": 0.5, "formation_energy_eV_per_atom": -3.72, "structure_is_from": "the Materials Project"}, {"formula": "CaF2", "space_group": "Fm-3m", "share_of_atoms": 0.3, "formation_energy_eV_per_atom": -4.245, "structure_is_from": "the Materials Project"}, {"formula": "TlF", "space_group": "Pbcm", "share_of_atoms": 0.2, "formation_energy_eV_per_atom": -1.882, "structure_is_from": "the Materials Project"}], "energy_above_that_mixture_meV_per_atom": 21}, "notes_on_the_results": {"notes": ["Through its 12 F, Tl shares faces with 8 Ca, and corners with 12 Tl. Through its 6 F, Ca shares faces with 4 Tl, and corners with 6 Ca (Ca–F–Ca 180°). That count leaves out Rb.", "No moments survive from a start with parallel spins.", "The band gap is indirect, from X to L. The least direct gap lies at X."]}, "run_times": {"relaxation_and_ground_state": ["Our DFT code, r²SCAN single point, 2 runs (10 atoms, 4×4×4 k-mesh): 4 s (spin-polarised) and 4 s on 4 vCPUs.", "Our DFT code, r²SCAN relaxation, 2 runs (10 atoms): 6 s (4×4×4 k-mesh, 5 steps) and 12 s (6×6×6 k-mesh, 2 steps) on 4 vCPUs.", "Our DFT code, r²SCAN single point with band energies, 2 runs (10 atoms, 4×4×4 k-mesh): 8 s (bands at 21 k-points) and 9 s (bands at 32 k-points) on 4 vCPUs (Intel Xeon Platinum 8488C).", "Our DFT code, r²SCAN+SOC single point with band energies (10 atoms, 4×4×4 k-mesh, bands at 7 k-points): 8 s on 4 vCPUs (AMD EPYC 9R45).", "Our DFT code, r²SCAN+SOC single point with band energies (10 atoms, 4×4×4 k-mesh, with a search for the band edges over many further k-points): 3 s on one H100 GPU.", "Together these used 3.4 vCPU-minutes and 3 s of an H100."]}}